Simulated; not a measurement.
{"formula": "Pt3Rh2Se10", "space_group": "P-3m1", "property": "electric field gradients and quadrupole couplings", "method": {"name": "r²SCAN+rVV10", "program": "dft", "known_error": "In our tests on 74 crystals, 83 quadrupole couplings of various elements lay typically 10% from the measured ones, and within 25% four times in five, though small ones can be far off."}, "notes": ["The gradients are for atoms at rest. Vzz is the tensor's principal value of largest size. A site's number counts its element's sites in the structure's order.", "Spin–orbit coupling is left out, which can move the gradients at and beside Pt. In our tests it moved some heavy elements' by next to nothing, and Bi's in Bi₂Se₃ by over half."], "caution": "Some of these results are doubtful; see the notes after them.", "values": {"sites": {"Pt1": {"Vzz_1e21_V_per_m2": null}, "Pt2": {"Vzz_1e21_V_per_m2": null}, "Rh": {"Vzz_1e21_V_per_m2": 2.6, "asymmetry": 0.0, "Vzz_axis": "along c"}, "Se1": {"Vzz_1e21_V_per_m2": -5.86, "asymmetry": 0.0}, "Se2": {"Vzz_1e21_V_per_m2": -1.75, "asymmetry": 0.0}, "Se3": {"Vzz_1e21_V_per_m2": 5.63, "asymmetry": 0.0}, "Se4": {"Vzz_1e21_V_per_m2": 6.02, "asymmetry": 0.0}, "Se5": {"Vzz_1e21_V_per_m2": -6.36, "asymmetry": 0.0}}}, "structure": {"cell": {"a": 3.709, "c": 25.496}, "sites": [["Pt", "1a", 0, 0, 0], ["Pt", "2c", 0, 0, 0.2068], ["Rh", "2c", 0, 0, 0.4021], ["Se", "2d", "1/3", "2/3", 0.0513], ["Se", "2d", "1/3", "2/3", 0.2583], ["Se", "2d", "1/3", "2/3", 0.4524], ["Se", "2d", "1/3", "2/3", 0.6465], ["Se", "2d", "1/3", "2/3", 0.8444]], "relaxed_in": "r²SCAN+rVV10", "starting_structure": "a calculated one from the Materials Project"}, "ground_state": {"method": "r²SCAN+rVV10", "program": "dft", "energy_above_hull_meV_per_atom": 27, "magnetic_order": "none"}, "notes_on_the_results": {"notes": ["In 10²¹ V/m², Vzz comes out as +8.89 (asymmetry 0.00) at Pt1 and +8.31 (asymmetry 0.00) at Pt2. That isn't given as a value, since it's what is left of large parts that cancel, on which our codes have disagreed.", "By Löwdin's projections, Rh's d orbitals hold 8.14 electrons, and dxy + dx²−y² − (dxz + dyz)/2 − dz² is −0.02, with z along the axis of Vzz. These counts move charge from anions to cations, so they compare only between sites with like neighbours, and to about 0.03 electron. A positive imbalance makes Vzz more positive, but uneven p orbitals, which aren't counted, often outweigh it.", "At Se1, Se2, Se3, Se4 and Se5, a coarser mesh of k-points may change the gradient by up to a quarter, or by 0.04 × 10²¹ V/m² where it is small."]}, "run_times": {"this_property": ["r²SCAN+rVV10 single point with electric field gradients, 2 runs (15 atoms): 10 s (338 k-points) and 33 s (867 k-points) on 16 vCPUs.", "r²SCAN+rVV10 single point (15 atoms, 338 k-points): 14 s on 16 vCPUs (AMD EPYC).", "Together these used 15 vCPU-minutes."]}}